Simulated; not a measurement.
{"formula": "RhIr3Ge4", "space_group": "Pm", "property": "orbital make-up of the electronic states", "method": {"name": "r²SCAN, with Löwdin's projections of the states", "program": "our DFT code", "known_error": "In our tests on 61 crystals, our DFT code and VASP agreed within 0.05 eV on a centre and 1 point on a share nine times in ten, but another choice of orbitals often changes a share by 10 to 60% of itself, and typically moves a centre by 0.1 eV, or by 0.3 for an early metal's d and 0.7 for a metal's p."}, "notes": ["Our DFT code projects the states on free atoms' orbitals, made orthogonal by Löwdin's method, and our own script averages over energy, so counts and shares are approximate.", "A shell's centre is the mean energy of the middle 80% of its filled states, over all its element's atoms, and its marks are the means around their 10% and 90% points. Its count includes its share of the bonds, so a formally empty shell has one too.", "Energies are from the Fermi level, and states are counted down to −12 eV, or −17 for Ge 4s and Ge 4p. A shell may have gaps between its marks, so its centre is a mean and needn't be a level. Weight in a distant band can pull a mark far out, and the centre too.", "Densities of states are of both spins, and are converged to about 5%, except beside narrow peaks and in dips. Those at the Fermi level are averaged over about 0.1 eV, so beside a steep edge they take in its tail.", "The rest of the states lies in shells that aren't named, such as most elements' outer s, or in no orbital, as between the atoms. Most metals' empty p shells aren't projected on, so their neighbours' counts and shares take in part of that weight.", "These states are calculated without spin–orbit coupling, which would split Ir 5d."], "structure": {"cell": {"a": 5.589, "b": 3.527, "c": 6.298, "beta": 89.98}, "sites": [["Rh", "1a", 0, 0, 0], ["Ir", "1a", 0.4996, 0, 0.0846], ["Ir", "1b", 0.0054, 0.5, 0.5826], ["Ir", "1b", 0.505, 0.5, 0.5008], ["Ge", "1a", 0.31, 0, 0.7178], ["Ge", "1a", 0.8083, 0, 0.3675], ["Ge", "1b", 0.1983, 0.5, 0.214], ["Ge", "1b", 0.6953, 0.5, 0.8682]], "relaxed_in": "r²SCAN", "starting_structure": "a calculated one from the Open Quantum Materials Database"}, "values": {"filled_shells": {"Rh 4d": {"electrons_per_atom": 8.4, "centre_eV": -2.66, "lower_mark_eV": -5.2, "upper_mark_eV": -0.8}, "Ir 5d": {"electrons_per_atom": 8.1, "centre_eV": -2.95, "lower_mark_eV": -5.8, "upper_mark_eV": -0.8}, "Ge 4s": {"electrons_per_atom": 1.4, "centre_eV": -9.27, "lower_mark_eV": -11.3, "upper_mark_eV": -4.2}, "Ge 4p": {"electrons_per_atom": 2.6, "centre_eV": -4.11, "lower_mark_eV": -7.6, "upper_mark_eV": -1.2}}, "states_at_the_fermi_level_per_eV_per_atom": 0.49, "mean_states_per_eV_per_atom_in_ranges_from_the_fermi_level": {"−1.5 to 0 eV": 0.81, "−0.3 to 0 eV": 0.57, "0 to 0.3 eV": 0.41, "0 to 1.5 eV": 0.22}, "shares_at_the_fermi_level_percent": {"Ir 5d": 43, "Ge 4p": 31, "Rh 4d": 14, "Ge 4s": 6, "the rest": 6}, "states_at_the_fermi_level_per_eV_per_atom_of_its_element": {"Rh 4d": 0.57, "Ir 5d": 0.57, "Ge 4s": 0.056, "Ge 4p": 0.31}}, "ground_state": {"method": "r²SCAN", "program": "our DFT code", "energy_above_hull_meV_per_atom": 0, "magnetic_order": "none"}, "notes_on_the_results": {"notes": ["Within 1.5 eV of the Fermi level the density of states, per eV and atom and averaged over about 0.1 eV, is highest (1.17) at −1.05 eV. Within 1.5 eV of the Fermi level it is lowest (0.14) at +1.00 eV."]}, "run_times": {"this_property": ["Our DFT code, r²SCAN single point with density of states (8 atoms, 420 k-points, 2,508-point k-mesh for the density of states): 66 s on 16 vCPUs (AMD EPYC)."]}}